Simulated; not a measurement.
{"formula": "Sr2NiPt3Al4", "space_group": "P-4m2", "property": "relaxed structure and formation energy", "method": {"name": "r²SCAN", "program": "our DFT code", "known_error": "On alloys and other crystals with few anions or none in our tests, it missed measured formation enthalpies by 0.05 eV per atom and volumes by 1.5% on average. Its competing phases and elements may have used any of our builds. Put on one zero, their energies agreed within 0.13 meV per atom in nine of ten, but about one magnetic run in fifty ended in another state."}, "notes": ["A learned potential took the relaxation's first steps, and DFT finished it. No distortion of lower symmetry was looked for, except any that an order of spins or orbitals brings, so the crystal may be unstable against one.", "The values with spin–orbit coupling rest on a further run, with no atom moved. All the others leave it out. In our tests on six compounds, our DFT code and VASP differed by 0.01 eV per atom on average in the coupling's effect on the formation energy.", "The hull is built from a list of measured and predicted phases of these elements, in the same method. Most of those were relaxed by a learned potential and then loosely by DFT, which in a few left the potential's cell as it was.", "In our tests the cohesive energies of 22 transition metals missed by 0.4 eV per atom on average, and a compound carries its elements' errors in proportion.", "The states at the Fermi level are averaged over about 0.1 eV.", "A label such as Pt1 counts that element's sites, in the structure's order.", "Our list of phases has no other structure of this formula, so none was compared."], "values": {"formation_energy_eV_per_atom": -0.903, "energy_above_hull_meV_per_atom": 52, "cohesive_energy_eV_per_atom": 4.87, "band_gap_eV": 0.0, "states_at_fermi_level_per_eV_per_atom": 0.49, "unenhanced_sommerfeld_coefficient_mJ_per_K2_per_mol_of_atoms": 1.16, "density_g_per_cm3": 7.97, "volume_Å3_per_atom": 19.32, "magnetic_order": "none", "formation_energy_with_spin_orbit_eV_per_atom": -0.888, "band_gap_with_spin_orbit_eV": 0.0, "states_at_fermi_level_with_spin_orbit_per_eV_per_atom": 0.48, "dimensions_of_bonding": 3, "is_polar": false, "nearest_neighbours_Å": {"Ni–Al": 2.47, "Pt–Al": 2.47, "Sr–Ni": 3.28}, "neighbours": {"Sr": "2 Ni at 3.28 Å, 6 Pt (2 at 3.28 and 4 at 3.34 Å) and 8 Al (4 at 3.34 and 4 at 3.42 Å)", "Ni": "4 Al at 2.47 Å, 4 Pt at 3.08 Å and 4 Sr at 3.28 Å", "Pt1": "4 Al at 2.47 Å, 4 Ni at 3.08 Å and 4 Sr at 3.28 Å", "Pt2": "5 Al (4 at 2.56 and 1 at 2.58 Å) and 4 Sr at 3.34 Å", "Al1 and Al2": "4 Pt at 2.56 Å, 4 Al at 3.08 Å and 4 Sr at 3.42 Å [distorted cuboctahedron]", "Al3": "2 Ni at 2.47 Å, 3 Pt (2 at 2.47 and 1 at 2.58 Å) and 4 Sr at 3.34 Å"}, "lowest_mixture_of_other_formulas": [{"formula": "SrPt2Al2", "space_group": "I4/mmm", "share_of_atoms": 0.5, "formation_energy_eV_per_atom": -1.071, "structure_is_from": "OQMD"}, {"formula": "SrPtAl", "space_group": "P4/nmm", "share_of_atoms": 0.3, "formation_energy_eV_per_atom": -0.947, "structure_is_from": "Alexandria"}, {"formula": "NiAl", "space_group": "Pm-3m", "share_of_atoms": 0.2, "formation_energy_eV_per_atom": -0.676, "structure_is_from": "the Materials Project"}], "energy_above_that_mixture_meV_per_atom": 52}, "structure": {"cell": {"a": 4.36, "c": 10.163}, "sites": [["Sr", "2g", 0, 0.5, 0.2412], ["Ni", "1a", 0, 0, 0], ["Pt", "1b", 0.5, 0.5, 0], ["Pt", "2g", 0, 0.5, 0.6318], ["Al", "1c", 0.5, 0.5, 0.5], ["Al", "1d", 0, 0, 0.5], ["Al", "2g", 0, 0.5, 0.8855]], "relaxed_in": "r²SCAN", "before_relaxation": {"source": "a calculated one from the Alexandria database", "space_group": "P-4m2", "cell": {"a": 4.391, "c": 10.211}, "sites": [["Sr", "2g", 0, 0.5, 0.2416], ["Ni", "1a", 0, 0, 0], ["Pt", "1b", 0.5, 0.5, 0], ["Pt", "2g", 0, 0.5, 0.6311], ["Al", "1c", 0.5, 0.5, 0.5], ["Al", "1d", 0, 0, 0.5], ["Al", "2g", 0, 0.5, 0.884]]}}, "notes_on_the_results": {"notes": ["The formation energy is relative to fcc Sr (ferromagnetic in r²SCAN, unlike the real metal; the moments lower that metal by about 8 meV per Sr atom), ferromagnetic fcc Ni, fcc Pt and fcc Al.", "No lower state came from starting with parallel or opposed spins."]}, "run_times": {"relaxation_and_ground_state": ["The learned potential PET-OMat, first guess at the structure, which DFT may not use (10 atoms): 7 s on 4 vCPUs (Intel Xeon).", "Our DFT code, r²SCAN single point, 9 runs (10 atoms): from 13 s (192 k-points, light settings) to 35 s (192 k-points, spin-polarised, light settings) on 4 vCPUs (AMD EPYC), summing to 2.8 min.", "Our DFT code, r²SCAN single point, 3 runs (20 atoms, spin-polarised, light settings): from 16 s (100 k-points) to 26 s (128 k-points) on 16 vCPUs (AMD EPYC), summing to 61 s.", "Our DFT code, r²SCAN relaxation (10 atoms, 196 k-points, 5 steps): 27 s on 4 vCPUs (AMD EPYC).", "Our DFT code, r²SCAN relaxation (10 atoms, 486 k-points, 5 steps): 17 s on 16 vCPUs (AMD EPYC).", "Our DFT code, r²SCAN single point with band energies (10 atoms, 256 k-points, bands at 126 k-points): 16 s on 16 vCPUs (AMD EPYC).", "Our DFT code, r²SCAN single point with density of states (10 atoms, 147 k-points, 1,176-point k-mesh for the density of states): 13 s on 16 vCPUs (AMD EPYC).", "Our DFT code, r²SCAN+SOC single point with density of states (10 atoms, 147 k-points, 1,176-point k-mesh for the density of states): 36 s on 16 vCPUs (AMD EPYC).", "Together these used 51 vCPU-minutes."]}}